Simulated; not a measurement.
{"formula": "Cu2HgSnS4", "space_group": "I-42m", "property": "Raman spectrum", "method": {"name": "harmonic modes at Γ, from force constants by perturbation theory in r²SCAN", "program": "The DFT code, with our own scripts for the modes and their symmetries", "known_error": "In our tests on 8 metals, half of 23 measured Raman lines were met within 2.1%, but three were 13 to 15% off."}, "notes": ["The lines' areas aren't calculated.", "The k-points can move a metal's low modes far: in our tests a denser mesh raised one by half in one metal, and made a large imaginary one real in another.", "The values leave out spin–orbit coupling.", "The remaining notes are on the crystal's structure and ground state.", "r²SCAN puts Cu's and Ag's filled d levels too high, so such a compound's gap is typically 0.6 to 1.1 eV too narrow, and can close."], "caution": "Some of these results are doubtful; see the notes after them.", "structure": {"cell": {"a": 5.587, "c": 10.934}, "sites": [["Cu", "4d", 0, 0.5, 0.25], ["Hg", "2a", 0, 0, 0], ["Sn", "2b", 0, 0, 0.5], ["S", "8i", 0.2399, 0.2399, 0.3588]], "relaxed_in": "r²SCAN", "starting_structure": "a calculated one from the Materials Project"}, "values": {"lines_allowed_by_symmetry": 14, "strongest_line_cm-1": null, "strongest_line_percent_of_area": null, "strongest_line_efficiency_1e-9_per_cm_per_sr": null, "total_efficiency_1e-9_per_cm_per_sr": null, "lines": [{"frequency_cm-1": 45, "symmetry": "E", "kinetic_energy_and_motion": "Hg 49%, Cu 36%"}, {"frequency_cm-1": 53, "symmetry": "B2", "kinetic_energy_and_motion": "Hg 56%, Sn 32%"}, {"frequency_cm-1": 75, "symmetry": "B1", "kinetic_energy_and_motion": "Cu 92%"}, {"frequency_cm-1": 89, "symmetry": "E", "kinetic_energy_and_motion": "Sn 44%, Cu 40%"}, {"frequency_cm-1": 131, "symmetry": "E", "kinetic_energy_and_motion": "Cu 74%"}, {"frequency_cm-1": 136, "symmetry": "B2", "kinetic_energy_and_motion": "Cu 73%, Sn 18%"}, {"frequency_cm-1": 214, "symmetry": "E", "kinetic_energy_and_motion": "S 73%, Cu 19%; stretches Cu–S"}, {"frequency_cm-1": 240, "symmetry": "B2", "kinetic_energy_and_motion": "S 80%"}, {"frequency_cm-1": 254, "symmetry": "E", "kinetic_energy_and_motion": "S 89%; stretches Cu–S"}, {"frequency_cm-1": 273, "symmetry": "B1", "kinetic_energy_and_motion": "S 92%; stretches Cu–S"}, {"frequency_cm-1": 273, "symmetry": "A1", "kinetic_energy_and_motion": "S 100%"}, {"frequency_cm-1": 309, "symmetry": "A1", "kinetic_energy_and_motion": "S 100%; stretches Sn–S"}, {"frequency_cm-1": 321, "symmetry": "E", "kinetic_energy_and_motion": "S 84%, Sn 16%; stretches Sn–S"}, {"frequency_cm-1": 343, "symmetry": "B2", "kinetic_energy_and_motion": "S 83%, Sn 17%; stretches Sn–S"}], "optical_modes_by_where_symmetry_allows_them": {"Raman": "2A1 + 2B1", "Raman and infrared": "4B2 + 6E", "neither Raman nor infrared": "A2"}}, "ground_state": {"method": "r²SCAN", "program": "dft", "energy_above_hull_meV_per_atom": 6, "magnetic_order": "none"}, "notes_on_the_results": {"notes": ["In r²SCAN the crystal has no gap, so any laser would be in resonance.", "A separate calculation of its harmonic spectrum, by frozen waves, found no imaginary mode at its own wavevectors."]}, "run_times": {"this_property": ["r²SCAN DFPT Γ-point phonons with their ground state (8 atoms, 600 k-points): 13 min on 16 vCPUs (AMD EPYC)."]}}